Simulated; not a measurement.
{"material": "amorphous SnO₂ on GaN", "family": "amorphous insulators on GaN and silicon carbide", "design": {"channel": "GaN", "host": "Sn", "guest": null, "share": 0.5, "nitrogen": 0}, "what": "one periodic stack of amorphous SnO₂ and GaN(0001), with two interfaces", "formula": "Ga120Sn38H18N120O85", "method": "Quenched from the melt with the learned potential PET-MAD, and partly relaxed in r²SCAN with the channel's inner planes held. The barriers use this stack's line-up, HSE06 edges for the channel, and dielectric-dependent PBE0 edges for the vibrating glass. The channel is two mirrored halves, whose backs are capped with hydrogen and face each other across a gap.", "check_against_measurements": {"summary": "Barriers for holes were compared with 18 photoemission values from three groups, mostly of simple oxides on GaN. A change of insulator within one group's values was 0.63 eV off, against 1.03 eV for predicting no change, but among the metal oxides alone it was hardly better than predicting no change. Barriers for electrons failed the same check (1.6 eV off, no better than no change), and oxynitrides, the interface's own dipole and the other properties are unchecked.", "properties": {"barrier for holes": {"bar": "missed, with an error in a change of 0.63 eV, where 0.5 was allowed and predicting no change gives 1.03", "least_change_taken_as_resolved": "0.65 eV"}}, "failed": {"barrier for electrons": "an error in a change of 1.63 eV, against a bar of 0.50 and 1.60 for predicting no change"}}, "known_limit": "Against 12 measured cases on GaN and SiC, ten of this method's conduction edges were within about 0.8 eV, as often high as low. MgO's was about 3 eV too low, and that of an oxide of Al and Ti 1.5 eV too high. So a change in the barrier for electrons between insulators was no better than predicting none.", "caveats": ["By our own rule, a cell is partly crystallised if its cations' strongest Bragg peak is over half a perfect crystal's. Glassy ones have 0.15 to 0.4 of it, and some lie between.", "The hybrid's gaps of these glasses can miss those of real films by about 2 eV either way. Silica's is 9.9 eV against a measured 8.9 (Afanas'ev and Stesmans, 2000), and MgO's barriers on GaN are 2.3 eV for holes and 0.1 for electrons, against a measured 1.2 and 2.8 (Supardan and colleagues, 2019)."], "quench_ps": 13.8, "partly_crystallised": false, "strongest_bragg_peak_of_the_cations": 0.361, "barriers_ev": {"electrons": -0.783, "holes": 0.516}, "r2scan_gap_at_one_k_point_ev": 1.45, "largest_force_left_ev_angstrom": 0.423, "structure_from_learned_potential": {"lattice_angstrom": [[9.567, 5.524, 0.0], [-9.567, 5.524, 0.0], [0.0, 0.0, 46.329]], "sites_fractional": [["Ga", 0.0077, 0.5043, 0.6034], ["Ga", 0.171, 0.8364, 0.6051], ["Ga", 0.0081, 0.0045, 0.6064], ["Ga", 0.1721, 0.3335, 0.6039], ["Ga", 0.3389, 0.6714, 0.6037], ["Ga", 0.3384, 0.1709, 0.6074], ["Ga", 0.5076, 0.5025, 0.6064], ["Ga", 0.6715, 0.8338, 0.6052], ["Ga", 0.5092, 0.0034, 0.6051], ["Ga", 0.6702, 0.3348, 0.6059], ["Ga", 0.8386, 0.6714, 0.6045], ["Ga", 0.8381, 0.1709, 0.6044], ["N", 0.1722, 0.6719, 0.5904], ["N", 0.3403, 0.0044, 0.5932], ["N", 0.173, 0.1677, 0.5912], ["N", 0.3399, 0.5026, 0.5924], ["N", 0.5074, 0.8368, 0.5907], ["N", 0.5039, 0.335, 0.592], ["N", 0.67, 0.668, 0.591], ["N", 0.8391, 0.0025, 0.5929], ["N", 0.6724, 0.1713, 0.5909], ["N", 0.8373, 0.5019, 0.5923], ["N", 0.0058, 0.8381, 0.5912], ["N", 0.0059, 0.3359, 0.5907], ["Ga", 0.1674, 0.6679, 0.5489], ["Ga", 0.3344, 0.001, 0.5503], ["Ga", 0.1675, 0.1661, 0.5495], ["Ga", 0.3346, 0.5003, 0.5498], ["Ga", 0.5013, 0.8342, 0.5492], ["Ga", 0.5001, 0.3332, 0.55], ["Ga", 0.6667, 0.6666, 0.5494], ["Ga", 0.8343, 0.0001, 0.55], ["Ga", 0.6672, 0.1674, 0.5493], ["Ga", 0.8333, 0.4999, 0.5498], ["Ga", 0.0009, 0.8342, 0.5495], ["Ga", 0.0006, 0.3334, 0.549], ["N", 0.0, 0.5, 0.5357], ["N", 0.1667, 0.8333, 0.5357], ["N", 0.0, 0.0, 0.5357], ["N", 0.1667, 0.3333, 0.5357], ["N", 0.3333, 0.6667, 0.5357], ["N", 0.3333, 0.1667, 0.5357], ["N", 0.5, 0.5, 0.5357], ["N", 0.6667, 0.8333, 0.5357], ["N", 0.5, 0.0, 0.5357], ["N", 0.6667, 0.3333, 0.5357], ["N", 0.8333, 0.6667, 0.5357], ["N", 0.8333, 0.1667, 0.5357], ["Ga", 0.0, 0.5, 0.4935], ["Ga", 0.1667, 0.8333, 0.4935], ["Ga", 0.0, 0.0, 0.4935], ["Ga", 0.1667, 0.3333, 0.4935], ["Ga", 0.3333, 0.6667, 0.4935], ["Ga", 0.3333, 0.1667, 0.4935], ["Ga", 0.5, 0.5, 0.4935], ["Ga", 0.6667, 0.8333, 0.4935], ["Ga", 0.5, 0.0, 0.4935], ["Ga", 0.6667, 0.3333, 0.4935], ["Ga", 0.8333, 0.6667, 0.4935], ["Ga", 0.8333, 0.1667, 0.4935], ["N", 0.1667, 0.6667, 0.4797], ["N", 0.3333, 1.0, 0.4797], ["N", 0.1667, 0.1667, 0.4797], ["N", 0.3333, 0.5, 0.4797], ["N", 0.5, 0.8333, 0.4797], ["N", 0.5, 0.3333, 0.4797], ["N", 0.6667, 0.6667, 0.4797], ["N", 0.8333, 1.0, 0.4797], ["N", 0.6667, 0.1667, 0.4797], ["N", 0.8333, 0.5, 0.4797], ["N", 0.0, 0.8333, 0.4797], ["N", 1.0, 0.3333, 0.4797], ["Ga", 0.1667, 0.6667, 0.4374], ["Ga", 0.3333, 1.0, 0.4374], ["Ga", 0.1667, 0.1667, 0.4374], ["Ga", 0.3333, 0.5, 0.4374], ["Ga", 0.5, 0.8333, 0.4374], ["Ga", 0.5, 0.3333, 0.4374], ["Ga", 0.6667, 0.6667, 0.4374], ["Ga", 0.8333, 1.0, 0.4374], ["Ga", 0.6667, 0.1667, 0.4374], ["Ga", 0.8333, 0.5, 0.4374], ["Ga", 0.0, 0.8333, 0.4374], ["Ga", 1.0, 0.3333, 0.4374], ["N", 0.0, 0.5, 0.4236], ["N", 0.1667, 0.8333, 0.4236], ["N", 0.0, 0.0, 0.4236], ["N", 0.1667, 0.3333, 0.4236], ["N", 0.3333, 0.6667, 0.4236], ["N", 0.3333, 0.1667, 0.4236], ["N", 0.5, 0.5, 0.4236], ["N", 0.6667, 0.8333, 0.4236], ["N", 0.5, 0.0, 0.4236], ["N", 0.6667, 0.3333, 0.4236], ["N", 0.8333, 0.6667, 0.4236], ["N", 0.8333, 0.1667, 0.4236], ["Ga", 0.0, 0.5, 0.3814], ["Ga", 0.1667, 0.8333, 0.3814], ["Ga", 0.0, 0.0, 0.3814], ["Ga", 0.1667, 0.3333, 0.3814], ["Ga", 0.3333, 0.6667, 0.3814], ["Ga", 0.3333, 0.1667, 0.3814], ["Ga", 0.5, 0.5, 0.3814], ["Ga", 0.6667, 0.8333, 0.3814], ["Ga", 0.5, 0.0, 0.3814], ["Ga", 0.6667, 0.3333, 0.3814], ["Ga", 0.8333, 0.6667, 0.3814], ["Ga", 0.8333, 0.1667, 0.3814], ["N", 0.1667, 0.6667, 0.3676], ["N", 0.3333, 1.0, 0.3676], ["N", 0.1667, 0.1667, 0.3676], ["N", 0.3333, 0.5, 0.3676], ["N", 0.5, 0.8333, 0.3676], ["N", 0.5, 0.3333, 0.3676], ["N", 0.6667, 0.6667, 0.3676], ["N", 0.8333, 1.0, 0.3676], ["N", 0.6667, 0.1667, 0.3676], ["N", 0.8333, 0.5, 0.3676], ["N", 0.0, 0.8333, 0.3676], ["N", 1.0, 0.3333, 0.3676], ["H", 0.3333, 1.0, 0.3455], ["H", 0.1667, 0.1667, 0.3455], ["H", 0.3333, 0.5, 0.3455], ["H", 0.5, 0.8333, 0.3455], ["H", 0.6667, 0.6667, 0.3455], ["H", 0.6667, 0.1667, 0.3455], ["H", 0.8333, 0.5, 0.3455], ["H", 0.0, 0.8333, 0.3455], ["H", 1.0, 0.3333, 0.3455], ["Ga", 0.9946, 0.4967, 0.9999], ["Ga", 0.1651, 0.8326, 0.9989], ["Ga", 0.9955, 0.9944, 0.0006], ["Ga", 0.1598, 0.3305, 0.9996], ["Ga", 0.3306, 0.6671, 1.0], ["Ga", 0.3285, 0.1666, 0.9989], ["Ga", 0.4937, 0.4968, 0.0005], ["Ga", 0.6624, 0.8302, 0.0009], ["Ga", 0.5, 0.0011, 0.9975], ["Ga", 0.6628, 0.3342, 0.9989], ["Ga", 0.8284, 0.6599, 0.9991], ["Ga", 0.8308, 0.1623, 0.0012], ["N", 0.1638, 0.6663, 0.0131], ["N", 0.3332, 0.0007, 0.0124], ["N", 0.1604, 0.1639, 0.0138], ["N", 0.3269, 0.4986, 0.0136], ["N", 0.4981, 0.835, 0.0137], ["N", 0.4926, 0.3306, 0.0141], ["N", 0.6625, 0.6633, 0.0138], ["N", 0.8298, 0.9946, 0.0145], ["N", 0.6636, 0.1656, 0.0129], ["N", 0.8294, 0.4978, 0.0143], ["N", 0.9971, 0.8271, 0.0136], ["N", 0.9959, 0.3304, 0.0144], ["Ga", 0.1663, 0.6668, 0.0555], ["Ga", 0.3339, 0.0004, 0.055], ["Ga", 0.1662, 0.1666, 0.0557], ["Ga", 0.3324, 0.4998, 0.0557], ["Ga", 0.4999, 0.8342, 0.0557], ["Ga", 0.499, 0.3327, 0.0557], ["Ga", 0.6665, 0.6662, 0.0558], ["Ga", 0.8332, 0.9992, 0.0563], ["Ga", 0.6657, 0.1665, 0.0553], ["Ga", 0.8327, 0.4997, 0.0558], ["Ga", 0.9997, 0.8319, 0.0556], ["Ga", 1.0, 0.3332, 0.056], ["N", 0.0, 0.5, 0.0699], ["N", 0.1667, 0.8333, 0.0699], ["N", 0.0, 0.0, 0.0699], ["N", 0.1667, 0.3333, 0.0699], ["N", 0.3333, 0.6667, 0.0699], ["N", 0.3333, 0.1667, 0.0699], ["N", 0.5, 0.5, 0.0699], ["N", 0.6667, 0.8333, 0.0699], ["N", 0.5, 0.0, 0.0699], ["N", 0.6667, 0.3333, 0.0699], ["N", 0.8333, 0.6667, 0.0699], ["N", 0.8333, 0.1667, 0.0699], ["Ga", 0.0, 0.5, 0.1121], ["Ga", 0.1667, 0.8333, 0.1121], ["Ga", 0.0, 0.0, 0.1121], ["Ga", 0.1667, 0.3333, 0.1121], ["Ga", 0.3333, 0.6667, 0.1121], ["Ga", 0.3333, 0.1667, 0.1121], ["Ga", 0.5, 0.5, 0.1121], ["Ga", 0.6667, 0.8333, 0.1121], ["Ga", 0.5, 0.0, 0.1121], ["Ga", 0.6667, 0.3333, 0.1121], ["Ga", 0.8333, 0.6667, 0.1121], ["Ga", 0.8333, 0.1667, 0.1121], ["N", 0.1667, 0.6667, 0.1259], ["N", 0.3333, 1.0, 0.1259], ["N", 0.1667, 0.1667, 0.1259], ["N", 0.3333, 0.5, 0.1259], ["N", 0.5, 0.8333, 0.1259], ["N", 0.5, 0.3333, 0.1259], ["N", 0.6667, 0.6667, 0.1259], ["N", 0.8333, 1.0, 0.1259], ["N", 0.6667, 0.1667, 0.1259], ["N", 0.8333, 0.5, 0.1259], ["N", 0.0, 0.8333, 0.1259], ["N", 1.0, 0.3333, 0.1259], ["Ga", 0.1667, 0.6667, 0.1682], ["Ga", 0.3333, 1.0, 0.1682], ["Ga", 0.1667, 0.1667, 0.1682], ["Ga", 0.3333, 0.5, 0.1682], ["Ga", 0.5, 0.8333, 0.1682], ["Ga", 0.5, 0.3333, 0.1682], ["Ga", 0.6667, 0.6667, 0.1682], ["Ga", 0.8333, 1.0, 0.1682], ["Ga", 0.6667, 0.1667, 0.1682], ["Ga", 0.8333, 0.5, 0.1682], ["Ga", 0.0, 0.8333, 0.1682], ["Ga", 1.0, 0.3333, 0.1682], ["N", 0.0, 0.5, 0.182], ["N", 0.1667, 0.8333, 0.182], ["N", 0.0, 0.0, 0.182], ["N", 0.1667, 0.3333, 0.182], ["N", 0.3333, 0.6667, 0.182], ["N", 0.3333, 0.1667, 0.182], ["N", 0.5, 0.5, 0.182], ["N", 0.6667, 0.8333, 0.182], ["N", 0.5, 0.0, 0.182], ["N", 0.6667, 0.3333, 0.182], ["N", 0.8333, 0.6667, 0.182], ["N", 0.8333, 0.1667, 0.182], ["Ga", 0.0, 0.5, 0.2242], ["Ga", 0.1667, 0.8333, 0.2242], ["Ga", 0.0, 0.0, 0.2242], ["Ga", 0.1667, 0.3333, 0.2242], ["Ga", 0.3333, 0.6667, 0.2242], ["Ga", 0.3333, 0.1667, 0.2242], ["Ga", 0.5, 0.5, 0.2242], ["Ga", 0.6667, 0.8333, 0.2242], ["Ga", 0.5, 0.0, 0.2242], ["Ga", 0.6667, 0.3333, 0.2242], ["Ga", 0.8333, 0.6667, 0.2242], ["Ga", 0.8333, 0.1667, 0.2242], ["N", 0.1667, 0.6667, 0.2381], ["N", 0.3333, 1.0, 0.2381], ["N", 0.1667, 0.1667, 0.2381], ["N", 0.3333, 0.5, 0.2381], ["N", 0.5, 0.8333, 0.2381], ["N", 0.5, 0.3333, 0.2381], ["N", 0.6667, 0.6667, 0.2381], ["N", 0.8333, 1.0, 0.2381], ["N", 0.6667, 0.1667, 0.2381], ["N", 0.8333, 0.5, 0.2381], ["N", 0.0, 0.8333, 0.2381], ["N", 1.0, 0.3333, 0.2381], ["H", 0.3333, 1.0, 0.2601], ["H", 0.1667, 0.1667, 0.2601], ["H", 0.3333, 0.5, 0.2601], ["H", 0.5, 0.8333, 0.2601], ["H", 0.6667, 0.6667, 0.2601], ["H", 0.6667, 0.1667, 0.2601], ["H", 0.8333, 0.5, 0.2601], ["H", 0.0, 0.8333, 0.2601], ["H", 1.0, 0.3333, 0.2601], ["O", 0.7618, 0.3598, 0.8459], ["Sn", 0.9163, 0.5163, 0.8203], ["O", 0.9806, 0.8662, 0.9072], ["Sn", 0.8673, 0.546, 0.7187], ["O", 0.6609, 0.827, 0.9602], ["O", 0.631, 0.0059, 0.6968], ["O", 0.1088, 0.5838, 0.8494], ["O", 0.844, 0.8003, 0.6953], ["O", 0.1442, 0.3301, 0.9592], ["O", 0.8686, 0.3294, 0.6942], ["Sn", 0.3452, 0.5323, 0.7196], ["O", 0.3722, 0.8676, 0.8612], ["O", 0.9095, 0.6858, 0.8343], ["O", 0.6607, 0.8124, 0.6454], ["O", 0.0344, 0.3673, 0.8994], ["O", 0.1577, 0.825, 0.645], ["Sn", 0.49, 0.7656, 0.7844], ["O", 0.532, 0.0916, 0.7558], ["O", 0.1425, 0.0038, 0.6967], ["O", 0.3603, 0.8338, 0.6895], ["O", 0.4351, 0.6724, 0.8662], ["Sn", 0.462, 0.0024, 0.7179], ["Sn", 0.2016, 0.5364, 0.8837], ["O", 0.8163, 0.9748, 0.9149], ["Sn", 0.9688, 0.3317, 0.9392], ["O", 0.9793, 0.034, 0.742], ["Sn", 0.2901, 0.3209, 0.9326], ["Sn", 0.5728, 0.8807, 0.8608], ["Sn", 0.152, 0.9952, 0.9348], ["Sn", 0.6778, 0.0276, 0.931], ["O", 0.7594, 0.855, 0.8609], ["O", 0.1202, 0.2276, 0.7951], ["Sn", 0.9579, 0.0099, 0.8826], ["O", 0.5051, 0.9935, 0.9563], ["Sn", 0.5818, 0.3604, 0.8299], ["O", 0.1644, 0.0719, 0.8595], ["Sn", 0.2515, 0.7523, 0.8259], ["O", 0.2774, 0.9602, 0.8247], ["O", 0.1787, 0.3665, 0.7419], ["O", 0.9826, 0.486, 0.9612], ["O", 0.7228, 0.4626, 0.7978], ["O", 0.8911, 0.3561, 0.7947], ["Sn", 0.0049, 0.8383, 0.67], ["Sn", 0.6992, 0.2713, 0.8844], ["O", 0.6444, 0.0606, 0.8832], ["O", 0.4425, 0.4921, 0.752], ["O", 0.3498, 0.8421, 0.7853], ["O", 0.966, 0.1443, 0.8544], ["Sn", 0.7675, 0.7384, 0.8271], ["O", 0.158, 0.311, 0.6435], ["O", 0.5026, 0.2117, 0.8633], ["O", 0.0927, 0.6442, 0.7967], ["O", 0.332, 0.6777, 0.7454], ["O", 0.6328, 0.3319, 0.9613], ["Sn", 0.8186, 0.8114, 0.9368], ["Sn", 0.4853, 0.6601, 0.9353], ["O", 0.0388, 0.0124, 0.6461], ["Sn", 0.6902, 0.1789, 0.6705], ["O", 0.0121, 0.6656, 0.6869], ["O", 0.1317, 0.1453, 0.913], ["O", 0.3485, 0.7035, 0.6427], ["Sn", 0.3242, 0.0269, 0.8656], ["Sn", 0.0262, 0.3522, 0.6661], ["O", 0.193, 0.5191, 0.6893], ["O", 0.323, 0.5044, 0.9141], ["O", 0.2965, 0.1521, 0.757], ["Sn", 0.3572, 0.0346, 0.7839], ["O", 0.8433, 0.1452, 0.9618], ["Sn", 0.6816, 0.6668, 0.6721], ["O", 0.6855, 0.5041, 0.6927], ["Sn", 0.6373, 0.4646, 0.9326], ["Sn", 0.1634, 0.7132, 0.7568], ["O", 0.7249, 0.3741, 0.7373], ["Sn", 0.7082, 0.2846, 0.7748], ["Sn", 0.1049, 0.957, 0.7409], ["O", 0.2675, 0.9038, 0.7328], ["O", 0.6321, 0.867, 0.7548], ["O", 0.9884, 0.7285, 0.7406], ["O", 0.0468, 0.514, 0.6424], ["O", 0.5126, 0.6709, 0.6925], ["O", 0.7678, 0.2331, 0.9216], ["O", 0.3492, 0.3419, 0.6941], ["O", 0.6477, 0.6528, 0.9167], ["O", 0.6043, 0.5349, 0.8487], ["O", 0.8503, 0.2029, 0.644], ["Sn", 0.178, 0.1792, 0.674], ["O", 0.5408, 0.5029, 0.6458], ["O", 0.1886, 0.8562, 0.9584], ["Sn", 0.3291, 0.8332, 0.9323], ["O", 0.3316, 0.6227, 0.8099], ["O", 0.1999, 0.6831, 0.9075], ["O", 0.4713, 0.4952, 0.9605], ["O", 0.8695, 0.9019, 0.8], ["O", 0.5844, 0.6634, 0.8046], ["O", 0.5238, 0.1749, 0.6923], ["Sn", 0.4322, 0.5438, 0.8352], ["Sn", 0.983, 0.3091, 0.7321], ["O", 0.5306, 0.1999, 0.8016], ["O", 0.8235, 0.1655, 0.7543], ["O", 0.9847, 0.9525, 0.9615], ["O", 0.5569, 0.0087, 0.6434], ["O", 0.7474, 0.4536, 0.9007], ["O", 0.4544, 0.3383, 0.9131], ["O", 0.249, 0.4099, 0.8559], ["O", 0.5798, 0.9065, 0.8183], ["O", 0.0234, 0.5117, 0.7365], ["O", 0.034, 0.22, 0.6948], ["Sn", 0.8245, 0.989, 0.7686], ["O", 0.8004, 0.6451, 0.9593], ["Sn", 0.2939, 0.3219, 0.7715], ["Sn", 0.1509, 0.2225, 0.8365], ["Sn", 0.1867, 0.6819, 0.6688], ["O", 0.2864, 0.1626, 0.9599], ["O", 0.5114, 0.8376, 0.914], ["O", 0.342, 0.1952, 0.6473], ["O", 0.8435, 0.7, 0.6432], ["Sn", 0.5195, 0.8355, 0.6685], ["O", 0.654, 0.3138, 0.6459], ["Sn", 0.5114, 0.3379, 0.6732], ["O", 0.2989, 0.984, 0.9086], ["O", 0.3512, 0.6938, 0.9603], ["O", 0.1483, 0.8982, 0.7779], ["O", 0.3842, 0.3494, 0.8146]]}, "structure_after_r2scan": {"lattice_angstrom": [[9.567, 5.524, 0.0], [-9.567, 5.524, 0.0], [0.0, 0.0, 46.329]], "sites_fractional": [["Ga", 0.0027, 0.5012, 0.6035], ["Ga", 0.1663, 0.8346, 0.6058], ["Ga", 0.003, 0.0009, 0.6075], ["Ga", 0.1652, 0.3302, 0.6061], ["Ga", 0.3346, 0.6687, 0.6036], ["Ga", 0.3324, 0.169, 0.6079], ["Ga", 0.5026, 0.5004, 0.6063], ["Ga", 0.6671, 0.8311, 0.6058], ["Ga", 0.5041, 0.0002, 0.6047], ["Ga", 0.6636, 0.3315, 0.6052], ["Ga", 0.8345, 0.6688, 0.6054], ["Ga", 0.8335, 0.1683, 0.6052], ["N", 0.168, 0.6702, 0.5908], ["N", 0.3353, 0.0028, 0.5935], ["N", 0.167, 0.1656, 0.5922], ["N", 0.3334, 0.4984, 0.593], ["N", 0.5035, 0.8338, 0.5908], ["N", 0.4974, 0.3324, 0.592], ["N", 0.6668, 0.6661, 0.5914], ["N", 0.8352, 0.0001, 0.5935], ["N", 0.6684, 0.1684, 0.5909], ["N", 0.8328, 0.4997, 0.5925], ["N", 0.0014, 0.8358, 0.5918], ["N", 0.0014, 0.333, 0.5912], ["Ga", 0.167, 0.6678, 0.5491], ["Ga", 0.3336, 0.001, 0.5504], ["Ga", 0.1669, 0.1663, 0.5501], ["Ga", 0.3334, 0.4992, 0.5501], ["Ga", 0.5011, 0.8338, 0.5492], ["Ga", 0.4991, 0.3329, 0.5499], ["Ga", 0.6664, 0.6665, 0.5496], ["Ga", 0.834, 0.9999, 0.5504], ["Ga", 0.6671, 0.1671, 0.5493], ["Ga", 0.8329, 0.5, 0.5498], ["Ga", 0.0003, 0.8341, 0.5498], ["Ga", 0.0004, 0.333, 0.5494], ["N", 0.0, 0.5, 0.5357], ["N", 0.1667, 0.8333, 0.5357], ["N", 0.0, 0.0, 0.5357], ["N", 0.1667, 0.3333, 0.5357], ["N", 0.3333, 0.6667, 0.5357], ["N", 0.3333, 0.1667, 0.5357], ["N", 0.5, 0.5, 0.5357], ["N", 0.6667, 0.8333, 0.5357], ["N", 0.5, 0.0, 0.5357], ["N", 0.6667, 0.3333, 0.5357], ["N", 0.8333, 0.6667, 0.5357], ["N", 0.8333, 0.1667, 0.5357], ["Ga", 0.0, 0.5, 0.4935], ["Ga", 0.1667, 0.8333, 0.4935], ["Ga", 0.0, 0.0, 0.4935], ["Ga", 0.1667, 0.3333, 0.4935], ["Ga", 0.3333, 0.6667, 0.4935], ["Ga", 0.3333, 0.1667, 0.4935], ["Ga", 0.5, 0.5, 0.4935], ["Ga", 0.6667, 0.8333, 0.4935], ["Ga", 0.5, 0.0, 0.4935], ["Ga", 0.6667, 0.3333, 0.4935], ["Ga", 0.8333, 0.6667, 0.4935], ["Ga", 0.8333, 0.1667, 0.4935], ["N", 0.1667, 0.6667, 0.4797], ["N", 0.3333, 1.0, 0.4797], ["N", 0.1667, 0.1667, 0.4797], ["N", 0.3333, 0.5, 0.4797], ["N", 0.5, 0.8333, 0.4797], ["N", 0.5, 0.3333, 0.4797], ["N", 0.6667, 0.6667, 0.4797], ["N", 0.8333, 1.0, 0.4797], ["N", 0.6667, 0.1667, 0.4797], ["N", 0.8333, 0.5, 0.4797], ["N", 0.0, 0.8333, 0.4797], ["N", 1.0, 0.3333, 0.4797], ["Ga", 0.1667, 0.6667, 0.4374], ["Ga", 0.3333, 1.0, 0.4374], ["Ga", 0.1667, 0.1667, 0.4374], ["Ga", 0.3333, 0.5, 0.4374], ["Ga", 0.5, 0.8333, 0.4374], ["Ga", 0.5, 0.3333, 0.4374], ["Ga", 0.6667, 0.6667, 0.4374], ["Ga", 0.8333, 1.0, 0.4374], ["Ga", 0.6667, 0.1667, 0.4374], ["Ga", 0.8333, 0.5, 0.4374], ["Ga", 0.0, 0.8333, 0.4374], ["Ga", 1.0, 0.3333, 0.4374], ["N", 0.0, 0.5, 0.4236], ["N", 0.1667, 0.8333, 0.4236], ["N", 0.0, 0.0, 0.4236], ["N", 0.1667, 0.3333, 0.4236], ["N", 0.3333, 0.6667, 0.4236], ["N", 0.3333, 0.1667, 0.4236], ["N", 0.5, 0.5, 0.4236], ["N", 0.6667, 0.8333, 0.4236], ["N", 0.5, 0.0, 0.4236], ["N", 0.6667, 0.3333, 0.4236], ["N", 0.8333, 0.6667, 0.4236], ["N", 0.8333, 0.1667, 0.4236], ["Ga", 0.0, 0.5, 0.3814], ["Ga", 0.1667, 0.8333, 0.3814], ["Ga", 0.0, 0.0, 0.3814], ["Ga", 0.1667, 0.3333, 0.3814], ["Ga", 0.3333, 0.6667, 0.3814], ["Ga", 0.3333, 0.1667, 0.3814], ["Ga", 0.5, 0.5, 0.3814], ["Ga", 0.6667, 0.8333, 0.3814], ["Ga", 0.5, 0.0, 0.3814], ["Ga", 0.6667, 0.3333, 0.3814], ["Ga", 0.8333, 0.6667, 0.3814], ["Ga", 0.8333, 0.1667, 0.3814], ["N", 0.1667, 0.6667, 0.3676], ["N", 0.3333, 1.0, 0.3676], ["N", 0.1667, 0.1667, 0.3676], ["N", 0.3333, 0.5, 0.3676], ["N", 0.5, 0.8333, 0.3676], ["N", 0.5, 0.3333, 0.3676], ["N", 0.6667, 0.6667, 0.3676], ["N", 0.8333, 1.0, 0.3676], ["N", 0.6667, 0.1667, 0.3676], ["N", 0.8333, 0.5, 0.3676], ["N", 0.0, 0.8333, 0.3676], ["N", 1.0, 0.3333, 0.3676], ["H", 0.3333, 1.0, 0.3455], ["H", 0.1667, 0.1667, 0.3455], ["H", 0.3333, 0.5, 0.3455], ["H", 0.5, 0.8333, 0.3455], ["H", 0.6667, 0.6667, 0.3455], ["H", 0.6667, 0.1667, 0.3455], ["H", 0.8333, 0.5, 0.3455], ["H", 0.0, 0.8333, 0.3455], ["H", 1.0, 0.3333, 0.3455], ["Ga", 0.9965, 0.497, 1.0], ["Ga", 0.1682, 0.8338, 0.9987], ["Ga", 0.9989, 0.9953, 0.0001], ["Ga", 0.1623, 0.3314, 0.9996], ["Ga", 0.3335, 0.6676, 0.9996], ["Ga", 0.3316, 0.1675, 0.9992], ["Ga", 0.4956, 0.4978, 0.0004], ["Ga", 0.6659, 0.8312, 0.0011], ["Ga", 0.5026, 0.0018, 0.9983], ["Ga", 0.6648, 0.3353, 0.9991], ["Ga", 0.8314, 0.6608, 0.9991], ["Ga", 0.8334, 0.1624, 0.0023], ["N", 0.1663, 0.667, 0.0127], ["N", 0.3354, 0.0015, 0.0126], ["N", 0.163, 0.1648, 0.0135], ["N", 0.329, 0.4992, 0.0135], ["N", 0.5008, 0.8348, 0.0138], ["N", 0.4952, 0.3322, 0.014], ["N", 0.6649, 0.6638, 0.0135], ["N", 0.8331, 0.9945, 0.0147], ["N", 0.6666, 0.1671, 0.0131], ["N", 0.8318, 0.4985, 0.0142], ["N", 0.0, 0.828, 0.0134], ["N", 0.9987, 0.3313, 0.0145], ["Ga", 0.1666, 0.667, 0.0554], ["Ga", 0.3339, 0.0005, 0.0553], ["Ga", 0.1662, 0.1667, 0.0557], ["Ga", 0.3326, 0.4999, 0.0558], ["Ga", 0.5001, 0.834, 0.0558], ["Ga", 0.4992, 0.3331, 0.0558], ["Ga", 0.6667, 0.6661, 0.0558], ["Ga", 0.8336, 0.999, 0.0565], ["Ga", 0.666, 0.1668, 0.0556], ["Ga", 0.833, 0.4999, 0.0559], ["Ga", 1.0, 0.832, 0.0556], ["Ga", 0.0005, 0.3336, 0.0563], ["N", 0.0, 0.5, 0.0699], ["N", 0.1667, 0.8333, 0.0699], ["N", 0.0, 0.0, 0.0699], ["N", 0.1667, 0.3333, 0.0699], ["N", 0.3333, 0.6667, 0.0699], ["N", 0.3333, 0.1667, 0.0699], ["N", 0.5, 0.5, 0.0699], ["N", 0.6667, 0.8333, 0.0699], ["N", 0.5, 0.0, 0.0699], ["N", 0.6667, 0.3333, 0.0699], ["N", 0.8333, 0.6667, 0.0699], ["N", 0.8333, 0.1667, 0.0699], ["Ga", 0.0, 0.5, 0.1121], ["Ga", 0.1667, 0.8333, 0.1121], ["Ga", 0.0, 0.0, 0.1121], ["Ga", 0.1667, 0.3333, 0.1121], ["Ga", 0.3333, 0.6667, 0.1121], ["Ga", 0.3333, 0.1667, 0.1121], ["Ga", 0.5, 0.5, 0.1121], ["Ga", 0.6667, 0.8333, 0.1121], ["Ga", 0.5, 0.0, 0.1121], ["Ga", 0.6667, 0.3333, 0.1121], ["Ga", 0.8333, 0.6667, 0.1121], ["Ga", 0.8333, 0.1667, 0.1121], ["N", 0.1667, 0.6667, 0.1259], ["N", 0.3333, 1.0, 0.1259], ["N", 0.1667, 0.1667, 0.1259], ["N", 0.3333, 0.5, 0.1259], ["N", 0.5, 0.8333, 0.1259], ["N", 0.5, 0.3333, 0.1259], ["N", 0.6667, 0.6667, 0.1259], ["N", 0.8333, 1.0, 0.1259], ["N", 0.6667, 0.1667, 0.1259], ["N", 0.8333, 0.5, 0.1259], ["N", 0.0, 0.8333, 0.1259], ["N", 1.0, 0.3333, 0.1259], ["Ga", 0.1667, 0.6667, 0.1682], ["Ga", 0.3333, 1.0, 0.1682], ["Ga", 0.1667, 0.1667, 0.1682], ["Ga", 0.3333, 0.5, 0.1682], ["Ga", 0.5, 0.8333, 0.1682], ["Ga", 0.5, 0.3333, 0.1682], ["Ga", 0.6667, 0.6667, 0.1682], ["Ga", 0.8333, 1.0, 0.1682], ["Ga", 0.6667, 0.1667, 0.1682], ["Ga", 0.8333, 0.5, 0.1682], ["Ga", 0.0, 0.8333, 0.1682], ["Ga", 1.0, 0.3333, 0.1682], ["N", 0.0, 0.5, 0.182], ["N", 0.1667, 0.8333, 0.182], ["N", 0.0, 0.0, 0.182], ["N", 0.1667, 0.3333, 0.182], ["N", 0.3333, 0.6667, 0.182], ["N", 0.3333, 0.1667, 0.182], ["N", 0.5, 0.5, 0.182], ["N", 0.6667, 0.8333, 0.182], ["N", 0.5, 0.0, 0.182], ["N", 0.6667, 0.3333, 0.182], ["N", 0.8333, 0.6667, 0.182], ["N", 0.8333, 0.1667, 0.182], ["Ga", 0.0, 0.5, 0.2242], ["Ga", 0.1667, 0.8333, 0.2242], ["Ga", 0.0, 0.0, 0.2242], ["Ga", 0.1667, 0.3333, 0.2242], ["Ga", 0.3333, 0.6667, 0.2242], ["Ga", 0.3333, 0.1667, 0.2242], ["Ga", 0.5, 0.5, 0.2242], ["Ga", 0.6667, 0.8333, 0.2242], ["Ga", 0.5, 0.0, 0.2242], ["Ga", 0.6667, 0.3333, 0.2242], ["Ga", 0.8333, 0.6667, 0.2242], ["Ga", 0.8333, 0.1667, 0.2242], ["N", 0.1667, 0.6667, 0.2381], ["N", 0.3333, 1.0, 0.2381], ["N", 0.1667, 0.1667, 0.2381], ["N", 0.3333, 0.5, 0.2381], ["N", 0.5, 0.8333, 0.2381], ["N", 0.5, 0.3333, 0.2381], ["N", 0.6667, 0.6667, 0.2381], ["N", 0.8333, 1.0, 0.2381], ["N", 0.6667, 0.1667, 0.2381], ["N", 0.8333, 0.5, 0.2381], ["N", 0.0, 0.8333, 0.2381], ["N", 1.0, 0.3333, 0.2381], ["H", 0.3333, 1.0, 0.2601], ["H", 0.1667, 0.1667, 0.2601], ["H", 0.3333, 0.5, 0.2601], ["H", 0.5, 0.8333, 0.2601], ["H", 0.6667, 0.6667, 0.2601], ["H", 0.6667, 0.1667, 0.2601], ["H", 0.8333, 0.5, 0.2601], ["H", 0.0, 0.8333, 0.2601], ["H", 1.0, 0.3333, 0.2601], ["O", 0.7838, 0.3579, 0.8451], ["Sn", 0.9291, 0.5013, 0.8169], ["O", 0.9992, 0.8688, 0.9068], ["Sn", 0.8527, 0.5085, 0.7161], ["O", 0.6738, 0.8325, 0.9598], ["O", 0.617, 0.0031, 0.6965], ["O", 0.124, 0.5816, 0.8481], ["O", 0.8325, 0.7947, 0.6965], ["O", 0.1482, 0.331, 0.9589], ["O", 0.8369, 0.3402, 0.6896], ["Sn", 0.3293, 0.5131, 0.7165], ["O", 0.4179, 0.882, 0.8535], ["O", 0.9352, 0.6761, 0.8305], ["O", 0.653, 0.8069, 0.6461], ["O", 0.0223, 0.3717, 0.8996], ["O", 0.1503, 0.8231, 0.646], ["Sn", 0.4632, 0.7059, 0.775], ["O", 0.5169, 0.0835, 0.7542], ["O", 0.1136, 0.9972, 0.7018], ["O", 0.349, 0.8224, 0.6897], ["O", 0.5152, 0.7144, 0.864], ["Sn", 0.4435, 0.9947, 0.7166], ["Sn", 0.1952, 0.5322, 0.8845], ["O", 0.8266, 0.9685, 0.9129], ["Sn", 0.9675, 0.3242, 0.9401], ["O", 0.9668, 0.0569, 0.7495], ["Sn", 0.3008, 0.3272, 0.9331], ["Sn", 0.6295, 0.9105, 0.8508], ["Sn", 0.1682, 0.0014, 0.934], ["Sn", 0.6885, 0.0138, 0.9339], ["O", 0.8147, 0.873, 0.853], ["O", 0.1378, 0.2582, 0.8], ["Sn", 0.9782, 0.0106, 0.8812], ["O", 0.5152, 0.9942, 0.9577], ["Sn", 0.597, 0.3518, 0.8301], ["O", 0.195, 0.0845, 0.86], ["Sn", 0.2664, 0.7454, 0.8235], ["O", 0.2642, 0.9397, 0.8245], ["O", 0.1858, 0.3511, 0.7432], ["O", 0.984, 0.4814, 0.9612], ["O", 0.7306, 0.4493, 0.7972], ["O", 0.8936, 0.3379, 0.7912], ["Sn", 0.9962, 0.8309, 0.6723], ["Sn", 0.7264, 0.2669, 0.8833], ["O", 0.6876, 0.0696, 0.8769], ["O", 0.4381, 0.5134, 0.7557], ["O", 0.3695, 0.8366, 0.7857], ["O", 0.0011, 0.1676, 0.858], ["Sn", 0.7952, 0.7278, 0.8219], ["O", 0.1336, 0.2984, 0.6457], ["O", 0.5228, 0.2091, 0.864], ["O", 0.1084, 0.6241, 0.7937], ["O", 0.3079, 0.6543, 0.7428], ["O", 0.6385, 0.336, 0.9613], ["Sn", 0.8338, 0.8118, 0.9358], ["Sn", 0.4944, 0.6633, 0.9341], ["O", 0.0281, 0.0038, 0.6479], ["Sn", 0.6703, 0.1723, 0.6692], ["O", 0.0081, 0.6589, 0.6884], ["O", 0.1449, 0.1509, 0.913], ["O", 0.3423, 0.6984, 0.6427], ["Sn", 0.3464, 0.0216, 0.8634], ["Sn", 0.0045, 0.3472, 0.6685], ["O", 0.1819, 0.512, 0.6886], ["O", 0.3256, 0.5095, 0.9139], ["O", 0.2892, 0.1475, 0.7635], ["Sn", 0.3513, 0.0184, 0.7833], ["O", 0.8517, 0.14, 0.9631], ["Sn", 0.6734, 0.6603, 0.6727], ["O", 0.6699, 0.4927, 0.6924], ["Sn", 0.6483, 0.4634, 0.931], ["Sn", 0.1455, 0.696, 0.7533], ["O", 0.6995, 0.365, 0.7388], ["Sn", 0.7009, 0.2639, 0.7733], ["Sn", 0.0503, 0.9289, 0.747], ["O", 0.2545, 0.8903, 0.7332], ["O", 0.6173, 0.8392, 0.7513], ["O", 0.9658, 0.6999, 0.7411], ["O", 0.0378, 0.5087, 0.6426], ["O", 0.5015, 0.6617, 0.6927], ["O", 0.764, 0.2145, 0.9225], ["O", 0.3347, 0.3395, 0.6952], ["O", 0.6583, 0.6527, 0.9166], ["O", 0.6351, 0.5363, 0.847], ["O", 0.8367, 0.1953, 0.6449], ["Sn", 0.1566, 0.1698, 0.6759], ["O", 0.5286, 0.4994, 0.646], ["O", 0.2001, 0.8606, 0.958], ["Sn", 0.3421, 0.838, 0.9325], ["O", 0.3483, 0.6144, 0.8106], ["O", 0.2193, 0.6988, 0.9043], ["O", 0.4723, 0.4981, 0.9603], ["O", 0.8748, 0.8594, 0.7875], ["O", 0.6034, 0.676, 0.8047], ["O", 0.5023, 0.1667, 0.6915], ["Sn", 0.4676, 0.5599, 0.8372], ["Sn", 0.9825, 0.2706, 0.7407], ["O", 0.5329, 0.1818, 0.803], ["O", 0.7883, 0.1426, 0.7537], ["O", 0.9968, 0.9549, 0.9609], ["O", 0.543, 1.0, 0.6433], ["O", 0.761, 0.444, 0.9008], ["O", 0.4629, 0.3478, 0.9121], ["O", 0.2807, 0.4344, 0.8586], ["O", 0.6699, 0.9621, 0.8093], ["O", 0.0046, 0.4731, 0.7359], ["O", 0.0133, 0.2168, 0.6979], ["Sn", 0.7827, 0.9675, 0.7744], ["O", 0.8104, 0.6468, 0.959], ["Sn", 0.3036, 0.326, 0.775], ["Sn", 0.1861, 0.2435, 0.84], ["Sn", 0.1784, 0.6757, 0.6679], ["O", 0.2982, 0.168, 0.9598], ["O", 0.5207, 0.8438, 0.915], ["O", 0.324, 0.1922, 0.6484], ["O", 0.837, 0.6947, 0.6444], ["Sn", 0.5114, 0.8299, 0.6688], ["O", 0.6297, 0.3013, 0.6445], ["Sn", 0.4964, 0.3327, 0.6724], ["O", 0.3153, 0.9856, 0.9072], ["O", 0.3571, 0.6934, 0.9599], ["O", 0.1385, 0.8782, 0.778], ["O", 0.4023, 0.3532, 0.8175]]}, "definitions": "The barrier for holes is the channel's valence edge less the insulator's, and that for electrons is the insulator's conduction edge less the channel's. By our own rule, the glass's valence edge passes over one filled level for every 20 anions, which in oxides usually puts it 0.2 to 0.7 eV under the highest, and with nitrogen can put it further. Its conduction edge passes over up to as many empty levels that are spread over fewer than ten atoms.", "run_times": ["r²SCAN and HSE06 on the channel's crystal (4 atoms): 11 s on 16 vCPUs (Intel Xeon).", "melt, quench and vibrations of the glass with PET-MAD, 6 runs (111 atoms): 838 to 2,584 s each on 4 vCPUs (AMD EPYC, Intel Xeon).", "r²SCAN relaxation of the glass in the DFT code, 6 runs (111 atoms): 96 to 337 s each on 16 vCPUs (AMD EPYC).", "levels of the glass in the DFT code, once with HSE06 and twice with dielectric-dependent PBE0, 6 runs (111 atoms): 281 to 1,157 s each on 16 vCPUs (AMD EPYC, Intel Xeon).", "melt and quench of the insulator on the channel with PET-MAD, 10 runs (291 atoms): 908 to 3,306 s each on 16 vCPUs (AMD EPYC, Intel Xeon).", "r²SCAN relaxation of the stack in the DFT code, 10 runs (381 atoms): 415 to 918 s each on 16 vCPUs (AMD EPYC, Intel Xeon)."]}